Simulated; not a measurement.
{"formula": "LaEu2PdPt2Pb3", "space_group": "Amm2", "property": "magnetic ground state among collinear orders", "method": {"name": "r²SCAN", "program": "dft", "known_error": "On compounds whose moments are Eu's in our tests, it told rightly whether a magnet has a net moment or is an antiferromagnet in 40 of 65, gave a net moment to 25 of the 51 antiferromagnets, and gave moments to all 6 that have no magnetic order. Its competing phases and elements may have used any of our builds. Put on one zero, their energies agreed within 0.13 meV per atom in nine of ten, but about one magnetic run in fifty ended in another state."}, "notes": ["The moments are spins alone, and a site's is that within a sphere whose radius is about 0.4 of its atom's shortest bond.", "The values with spin–orbit coupling rest on a further run, with no atom moved and the spins started along c. All the others leave it out.", "r²SCAN puts Eu's filled 4f levels too high, which narrows the gap of a compound of divalent Eu or closes it, and its volume can be 5% too small.", "r²SCAN can choose the wrong magnetic order in a metal."], "caution": "Some of these results are doubtful; see the notes after them.", "structure": {"cell": {"a": 4.071, "b": 13.661, "c": 7.96}, "sites": [["La", "2a", 0, 0, 0], ["Eu", "4d", 0, 0.2052, 0.3799], ["Pd", "2a", 0, 0, 0.592], ["Pt", "4e", 0.5, 0.1613, 0.0801], ["Pb", "2b", 0.5, 0, 0.3354], ["Pb", "4e", 0.5, 0.1317, 0.7109]], "relaxed_in": "r²SCAN", "starting_structure": "a calculated one from the Open Quantum Materials Database"}, "values": {"magnetic_order": "antiferromagnetic", "kind_of_order_is_decided_in_this_method": true, "net_moment_μB_per_formula_unit": 0.0, "site_moments_μB": {"Eu": [6.78, -6.78], "Pt": [0.04, -0.04]}, "with_spin_orbit": {"sizes_of_spin_moments_μB": {"Eu": 6.73}}, "without_it_on_the_same_k_points": {"sizes_of_spin_moments_μB": {"Eu": 6.77}}, "list_of_orders": [{"order": "the ground state's order (spins opposed in none of the Eu–Eu pairs at 4.07 Å, none at 4.16 Å and all at 5.61 Å)", "energy_meV_per_magnetic_atom": -8.2}, {"order": "spins opposed in all of the Eu–Eu pairs at 4.07 Å, all at 4.16 Å and none at 5.61 Å", "energy_meV_per_magnetic_atom": -8.1}, {"order": "spins opposed in all of the Eu–Eu pairs at 4.07 Å, half at 4.16 Å and none at 5.61 Å", "energy_meV_per_magnetic_atom": -2.9}, {"order": "spins opposed in all of the Eu–Eu pairs at 4.07 Å, none at 4.16 Å and all at 5.61 Å", "energy_meV_per_magnetic_atom": -2.9}, {"order": "parallel spins", "energy_meV_per_magnetic_atom": 0}]}, "ground_state": {"method": "r²SCAN", "program": "dft", "energy_above_hull_meV_per_atom": 0}, "notes_on_the_results": {"notes": ["By their coarse meshes of k-points, the list's energies can be several meV off.", "Spins are parallel out to 4.16 Å, and opposed in all of the Eu–Eu pairs at 5.61 Å and in none at 5.82 Å. The spins form (010) layers 1.2 to 5.6 Å apart, two up and two down.", "This is the lowest state found from 12 collinear starts. The list's distances and energies, per Eu, are from rougher runs with fewer k-points, on the structure relaxed from parallel spins. With the full k-points, and relaxed only where that promised a gain, this state lies 6.3 meV per Eu below parallel spins. Relaxing this order promised next to no gain, so its structure is the one to which the parallel start relaxed. The list leaves out further states, from −2.8 up."]}}